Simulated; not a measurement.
{"formula": "Ba2Mn2OSe2F2", "space_group": "I4/mmm", "property": "orbital make-up of the electronic states", "method": {"name": "r²SCAN, with Löwdin's projections of the states", "program": "our DFT code", "known_error": "In our tests on 61 crystals, our DFT code and VASP agreed within 0.05 eV on a centre and 1 point on a share nine times in ten, but another choice of orbitals often changes a share by 10 to 60% of itself, and typically moves a centre by 0.1 eV, or by 0.3 for an early metal's d and 0.7 for a metal's p."}, "notes": ["Our DFT code projects the states on free atoms' orbitals, made orthogonal by Löwdin's method, and our own script averages over energy, so counts and shares are approximate.", "A shell's centre is the mean energy of the middle 80% of its filled states, over all its element's atoms, and its marks are the means around their 10% and 90% points. Its count includes its share of the bonds, so a formally empty shell has one too.", "What a shell has below the lowest energy that is counted, as in the 2s bands of N, O and F, is left out, so its count can be short.", "Energies are from the valence-band top, and states are counted down to −12 eV, or −17 for Ba 5p. A shell may have gaps between its marks, so its centre is a mean and needn't be a level. Weight in a distant band can pull a mark far out, and the centre too.", "The shares of the highest filled and the lowest empty state are means over any states that are degenerate with them. Those within 0.3 eV can differ, since a flatter band nearby can outweigh that state.", "The rest of the states lies in shells that aren't named, such as most elements' outer s, or in no orbital, as between the atoms. Most metals' empty p shells aren't projected on, so their neighbours' counts and shares take in part of that weight.", "The empty d shell of Ba is projected on for the shares, and not for the counts.", "The d shell of Ba is wide enough to take in part of the neighbours' states, so its weight in the filled states can be too high.", "These states are calculated without spin–orbit coupling, which would split Ba 5p and Se 4p.", "The remaining notes are on the crystal's structure and ground state.", "r²SCAN can choose the wrong magnetic order, or give one to a crystal that really has none."], "caution": "The crystal's structure or ground state is in some doubt; see the notes after the results.", "values": {"filled_shells": {"Ba 5p": {"electrons_per_atom": 6.0, "centre_eV": -12.86, "lower_mark_eV": -13.5, "upper_mark_eV": -11.6}, "Mn 3d": {"electrons_per_atom": 5.3, "centre_eV": -3.05, "lower_mark_eV": -4.8, "upper_mark_eV": -1.2}, "O 2p": {"electrons_per_atom": 5.2, "centre_eV": -4.21, "lower_mark_eV": -6.0, "upper_mark_eV": -1.5}, "Se 4p": {"electrons_per_atom": 5.2, "centre_eV": -2.78, "lower_mark_eV": -4.6, "upper_mark_eV": -1.1}, "F 2p": {"electrons_per_atom": 5.7, "centre_eV": -5.43, "lower_mark_eV": -5.8, "upper_mark_eV": -5.0}}, "shares_within_0.3_eV_of_the_valence_band_top_percent": {"Mn 3d": 42, "Se 4p": 27, "O 2p": 19, "Ba 5d": 5, "the rest": 6}, "shares_within_0.3_eV_of_the_conduction_band_bottom_percent": {"Mn 3d": 66, "Ba 5d": 16, "Se 4p": 2, "F 2p": 1, "the rest": 16}, "shares_of_the_highest_filled_state_percent": {"Mn 3d": 41, "Se 4p": 29, "O 2p": 18, "Ba 5d": 5, "the rest": 6}, "shares_of_the_lowest_empty_state_percent": {"Mn 3d": 52, "Ba 5d": 25, "Se 4p": 1, "the rest": 22}}, "structure": {"cell": {"a": 4.239, "c": 19.89}, "sites": [["Ba", "4e", 0, 0, 0.1715], ["Mn", "4c", 0, 0.5, 0], ["O", "2a", 0, 0, 0], ["Se", "4e", 0, 0, 0.4073], ["F", "4d", 0, 0.5, 0.25]], "relaxed_in": "r²SCAN", "starting_structure": "a calculated one from the Materials Project"}, "ground_state": {"method": "r²SCAN", "program": "our DFT code", "energy_above_hull_meV_per_atom": 0, "magnetic_order": "antiferromagnetic"}, "notes_on_the_results": {"notes": ["The highest energy at which Ba 5p holds most of the states is −12.33 eV, with no empty range between that and the next filled states.", "The remaining notes are on the crystal's structure and ground state.", "Without a U, the gap in r²SCAN of a compound with moments on an open d shell can be several times too narrow."]}, "run_times": {"this_property": ["Our DFT code, r²SCAN single point with density of states, 2 runs (18 atoms, 108 k-points, 507-point k-mesh for the density of states, spin-polarised): 41 to 47 s each on 16 vCPUs.", "Of these, the runs added for the analysis of the shells used 13 vCPU-minutes.", "Of these, the runs added for the analysis of the band edges used 11 vCPU-minutes."]}}